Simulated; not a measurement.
{"formula": "In3SbS6", "space_group": "P2_1/m", "property": "electronic permittivity and Born charges", "method": {"name": "HSE06 perturbation theory, with the ions held, on the structure from r²SCAN+rVV10", "program": "dft", "known_error": "In our tests of HSE06 on 19 crystals without moments, the electronic permittivity was typically 2% from the measured one, and at worst 35% too low."}, "notes": ["Those differ slightly, which adds to the error of any difference between the runs, and can by itself fail a check.", "The indices and the reflectance, at normal incidence, hold well below the gap and above the vibrations, and the polarisability is by Clausius and Mossotti's relation. A single permittivity is a mean over directions, and the single index and the reflectance follow from the mean electronic permittivity. The principal indices are listed lowest first, and the birefringence is their spread.", "Tensors have x along a and y in the plane of a and b, and a Born tensor is that of the atom at its site's listed position, with a row for each direction of the field. An element's sites are numbered in the structure's order.", "The values leave out spin–orbit coupling.", "The remaining notes are on the crystal's structure and ground state.", "The gap in r²SCAN+rVV10 is typically 20 to 30% too narrow, by our tests."], "caution": "Some of these results are doubtful; see the notes after them.", "structure": {"cell": {"a": 10.661, "b": 3.86, "c": 12.474, "beta": 116.49}, "sites": [["In", "2e", 0.0292, 0.25, 0.1329], ["In", "2e", 0.2212, 0.25, 0.7125], ["In", "2e", 0.6216, 0.25, 0.4696], ["Sb", "2e", 0.4109, 0.25, 0.0915], ["S", "2e", 0.0138, 0.25, 0.7531], ["S", "2e", 0.3505, 0.25, 0.3913], ["S", "2e", 0.475, 0.25, 0.7447], ["S", "2e", 0.6463, 0.25, 0.0896], ["S", "2e", 0.8345, 0.25, 0.4341], ["S", "2e", 0.8371, 0.25, 0.9185]], "relaxed_in": "r²SCAN+rVV10", "starting_structure": "a calculated one from the Alexandria database"}, "values": {"electronic_permittivity": 7.96, "refractive_index": 2.82, "principal_refractive_indices": [2.568, 2.849, 3.03], "birefringence": 0.462, "reflectance_below_the_gap": 0.227, "electronic_polarisability_Å3_per_formula_unit": 38.3, "electronic_permittivity_tensor": [[7.72, 0, -0.67], [0, 9.18, 0], [-0.67, 0, 6.99]], "born_charges_e": [{"site": "In1", "mean": 3.48, "tensor": [[3.46, 0, -0.66], [0, 4.26, 0], [-0.06, 0, 2.74]]}, {"site": "In2", "mean": 3.54, "tensor": [[3.45, 0, -0.1], [0, 3.92, 0], [0.43, 0, 3.25]]}, {"site": "In3", "mean": 3.58, "tensor": [[3.18, 0, -0.69], [0, 3.83, 0], [-1.32, 0, 3.75]]}, {"site": "Sb", "mean": 4.93, "tensor": [[3.92, 0, -0.37], [0, 7.51, 0], [-0.6, 0, 3.35]]}, {"site": "S1", "mean": -2.26, "tensor": [[-2.92, 0, 0.7], [0, -2.46, 0], [0.3, 0, -1.4]]}, {"site": "S2", "mean": -2.24, "tensor": [[-2.02, 0, 0.09], [0, -2.51, 0], [0.54, 0, -2.2]]}, {"site": "S3", "mean": -3.15, "tensor": [[-1.19, 0, 0.19], [0, -4.98, 0], [-0.15, 0, -3.27]]}, {"site": "S4", "mean": -3.04, "tensor": [[-2.54, 0, 0.05], [0, -3.96, 0], [0.47, 0, -2.61]]}, {"site": "S5", "mean": -2.15, "tensor": [[-2.0, 0, 0.59], [0, -2.54, 0], [0.35, 0, -1.92]]}, {"site": "S6", "mean": -2.7, "tensor": [[-3.35, 0, 0.22], [0, -3.08, 0], [0.05, 0, -1.68]]}]}, "ground_state": {"method": "r²SCAN+rVV10", "program": "dft", "energy_above_hull_meV_per_atom": 32, "magnetic_order": "none"}, "notes_on_the_results": {"notes": ["The field's k-mesh was a little too coarse. So HSE06's response is corrected by two thirds of the change that r²SCAN shows from that mesh to a converged one, since HSE06's electronic permittivity changed by about that share in our tests. Uncorrected, the mean electronic permittivity is 7.76.", "The structure's stability wasn't tested in HSE06. In r²SCAN+rVV10 a vibration at Γ is imaginary, at 21i cm⁻¹."]}, "run_times": {"this_property": ["HSE06 single point (20 atoms, 15 k-points): 27 s on 16 vCPUs (AMD EPYC).", "HSE06 DFPT permittivity and Born charges with their ground state (20 atoms, 15 k-points): 15 min on 32 vCPUs (AMD EPYC).", "r²SCAN DFPT permittivity and Born charges with their ground state (20 atoms, 15 k-points): 80 s on 16 vCPUs (AMD EPYC).", "r²SCAN DFPT permittivity and Born charges with their ground state (20 atoms, 40 k-points, further k-points of its own for the field's response): 5.0 min on 4 vCPUs (Intel Xeon 6975P-C).", "Together these used 8.9 vCPU-hours."]}}